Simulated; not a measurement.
{"formula": "Ni6In2N", "space_group": "P4/mmm", "property": "relaxed structure and formation energy", "method": {"name": "r²SCAN", "program": "dft", "known_error": "On alloys and other crystals with few anions or none in our tests, it missed measured formation enthalpies by 0.05 eV per atom and volumes by 1.5% on average. Its competing phases and elements may have used any of our builds. Put on one zero, their energies agreed within 0.13 meV per atom in nine of ten, but about one magnetic run in fifty ended in another state."}, "notes": ["A learned potential took the relaxation's first steps, and DFT finished it. No distortion of lower symmetry was looked for, except any that an order of spins or orbitals brings, so the crystal may be unstable against one.", "The hull is built from a list of measured and predicted phases of these elements, in the same method. Most of those were relaxed by a learned potential and then loosely by DFT, which in a few left the potential's cell as it was.", "In our tests the cohesive energies of 22 transition metals missed by 0.4 eV per atom on average, and a compound carries its elements' errors in proportion.", "The states at the Fermi level are averaged over about 0.1 eV.", "A label such as Ni1 counts that element's sites, in the structure's order."], "caution": "Some of these results are doubtful; see the notes after them.", "values": {"formation_energy_eV_per_atom": -0.089, "energy_above_hull_meV_per_atom": 38, "cohesive_energy_eV_per_atom": 4.26, "band_gap_eV": 0.0, "states_at_fermi_level_per_eV_per_atom": 0.7, "unenhanced_sommerfeld_coefficient_mJ_per_K2_per_mol_of_atoms": 1.65, "density_g_per_cm3": 9.2, "volume_Å3_per_atom": 11.94, "magnetic_order": "none", "dimensions_of_bonding": 3, "is_polar": false, "nearest_neighbours_Å": {"Ni–N": 1.89, "Ni–In": 2.6}, "neighbours": {"Ni1": "4 In at 2.60 Å and 8 Ni (4 at 2.65 and 4 at 2.67 Å) [cuboctahedron]", "Ni2": "2 N at 1.89 Å (180° apart), 8 Ni (4 at 2.67 and 4 at 2.68 Å) and 4 In at 2.74 Å", "Ni3": "1 N at 1.90 Å, 8 Ni (4 at 2.65 and 4 at 2.68 Å) and 4 In at 2.67 Å", "In": "12 Ni (4 at 2.60, 4 at 2.67 and 4 at 2.74 Å) [cuboctahedron]", "N": "6 Ni (4 at 1.89 and 2 at 1.90 Å) [NNi₆ octahedron]"}, "shortest_distances_of_other_pairs_Å": {"In–In": 3.57}, "lowest_mixture_of_other_formulas": [{"formula": "Ni3InN", "space_group": "Pm-3m", "share_of_atoms": 0.556, "formation_energy_eV_per_atom": -0.138, "structure_is_from": "the Materials Project"}, {"formula": "NiIn", "space_group": "P6/mmm", "share_of_atoms": 0.222, "formation_energy_eV_per_atom": -0.222, "structure_is_from": "the Materials Project"}, {"formula": "Ni", "share_of_atoms": 0.222}], "energy_above_that_mixture_meV_per_atom": 38}, "structure": {"cell": {"a": 3.78, "c": 7.525}, "sites": [["Ni", "2e", 0, 0.5, 0.5], ["Ni", "2f", 0, 0.5, 0], ["Ni", "2g", 0, 0, 0.253], ["In", "2h", 0.5, 0.5, 0.263], ["N", "1a", 0, 0, 0]], "relaxed_in": "r²SCAN", "before_relaxation": {"source": "a calculated one, made by putting other elements into a structure from the Materials Project or the Crystallography Open Database and relaxing it with the learned potential PET-OMat", "space_group": "P4/mmm", "cell": {"a": 3.831, "c": 7.496}, "sites": [["Ni", "2e", 0, 0.5, 0.5], ["Ni", "2f", 0, 0.5, 0], ["Ni", "2g", 0, 0, 0.256], ["In", "2h", 0.5, 0.5, 0.2631], ["N", "1a", 0, 0, 0]]}}, "notes_on_the_results": {"notes": ["The formation energy is relative to ferromagnetic fcc Ni, tetragonal In and N₂ molecules.", "Another structure of this formula, one from Alexandria in space group Fm-3m, lies 22 meV per atom below the crystal. That structure has a formation energy of −0.111 eV per atom and 11.9 Å³ per atom, and is listed with 9 atoms in its primitive cell. On its own mesh of k-points, that structure's gap is zero in r²SCAN.", "No lower state came from starting with parallel or opposed spins. The relaxation ended with a net 0.16 μB in its cell of 9 atoms, which counts as only a trace, so the final run had no spin."]}, "run_times": {"relaxation_and_ground_state": ["The learned potential PET-OMat, first guess at the structure, which DFT may not use (9 atoms): 7 s on 4 vCPUs (Intel Xeon).", "r²SCAN single point, 13 runs: from 4 s (9 atoms, 294 k-points, light settings) to 64 s (18 atoms, 192 k-points, spin-polarised, light settings) on 4 vCPUs, summing to 4.8 min.", "r²SCAN relaxation, 2 runs (9 atoms, 384 k-points, spin-polarised, 6 steps): 27 to 62 s each on 4 vCPUs (Intel Xeon).", "r²SCAN single point with band energies (9 atoms, 432 k-points, bands at 205 k-points): 16 s on 4 vCPUs (Intel Xeon 6975P-C).", "Together these used 27 vCPU-minutes."]}}